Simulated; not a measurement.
{"formula": "ZrMo2O8", "space_group": "C2/m", "property": "electronic permittivity and Born charges", "method": {"name": "HSE06 perturbation theory, with the ions held, on the structure from r²SCAN+rVV10", "program": "dft", "known_error": "In our tests of HSE06 on 19 crystals without moments, the electronic permittivity was typically 2% from the measured one, and at worst 35% too low."}, "notes": ["The indices and the reflectance, at normal incidence, hold well below the gap and above the vibrations, and the polarisability is by Clausius and Mossotti's relation. A single permittivity is a mean over directions, and the single index and the reflectance follow from the mean electronic permittivity. The principal indices are listed lowest first, and the birefringence is their spread.", "Tensors have x along a and y in the plane of a and b, and a Born tensor is that of the atom at its site's listed position, with a row for each direction of the field. An element's sites are numbered in the structure's order.", "The structure's stability wasn't tested in HSE06.", "The remaining notes are on the crystal's structure and ground state.", "In a wide-gap oxide of Ti, V, Nb, Ta, Mo or W, the gap in r²SCAN+rVV10 is typically 0 to 15% below the measured edge of absorption, by our tests."], "caution": "The crystal's structure or ground state is in some doubt; see the notes after the results.", "structure": {"cell": {"a": 9.713, "b": 6.024, "c": 5.384, "beta": 94.35}, "sites": [["Zr", "2a", 0, 0, 0], ["Mo", "4i", 0.3452, 0, 0.3171], ["O", "4i", 0.1612, 0, 0.2839], ["O", "4i", 0.3882, 0, 0.6324], ["O", "8j", 0.107, 0.2446, 0.8243]], "relaxed_in": "r²SCAN+rVV10", "starting_structure": "a calculated one from the Materials Project"}, "values": {"electronic_permittivity": 3.96, "refractive_index": 1.99, "principal_refractive_indices": [1.882, 2.039, 2.045], "birefringence": 0.163, "reflectance_below_the_gap": 0.11, "electronic_polarisability_Å3_per_formula_unit": 18.6, "electronic_permittivity_tensor": [[4.07, 0, 0.22], [0, 4.18, 0], [0.22, 0, 3.63]], "born_charges_e": [{"site": "Zr", "mean": 7.3, "tensor": [[7.65, 0, 1.37], [0, 8.34, 0], [-0.93, 0, 5.9]]}, {"site": "Mo", "mean": 5.16, "tensor": [[5.55, 0, 0.11], [0, 5.42, 0], [1.16, 0, 4.51]]}, {"site": "O1", "mean": -2.39, "tensor": [[-4.68, 0, -1.63], [0, -0.98, 0], [-1.19, 0, -1.51]]}, {"site": "O2", "mean": -1.46, "tensor": [[-1.28, 0, -0.56], [0, -0.51, 0], [-0.89, 0, -2.58]]}, {"site": "O3", "mean": -2.48, "tensor": [[-1.71, -1.3, 0.7], [-1.54, -4.05, 1.79], [0.69, 1.59, -1.68]]}]}, "ground_state": {"method": "r²SCAN+rVV10", "program": "dft", "energy_above_hull_meV_per_atom": 26, "magnetic_order": "none"}, "notes_on_the_results": {"notes": ["The remaining notes are on the crystal's structure and ground state.", "The crystal's relaxation moved far from the starting structure.", "The crystal lies 26 meV per atom above another structure of this formula, a measured one (COD 1540280) in space group C2/c."]}, "run_times": {"this_property": ["HSE06 single point (11 atoms, 18 k-points): 13 s on 16 vCPUs (AMD EPYC).", "HSE06 DFPT permittivity and Born charges with their ground state, 2 runs (11 atoms): 2.2 min (18 k-points) and 11 min (75 k-points) on 16 vCPUs (AMD EPYC).", "Together these used 3.5 vCPU-hours."]}}